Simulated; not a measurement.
{"formula": "K2S", "space_group": "Fm-3m", "property": "relaxed structure and ground state", "method": {"name": "PBE", "program": "VASP 6.6.1", "in_general": "The crystal is relaxed with density functional theory in VASP, a plane-wave PAW code, using PBE, a GGA functional, with spin. DFT starts from a learned potential's guess (PET-MAD or PET-OMat) where that lies near the starting structure, and from the starting structure too where the guess goes far. A few collinear magnetic orders are tried wherever a moment survives, and the relaxation keeps the starting symmetry unless such an order lowers it. All this is at 0 K, for perfectly ordered crystals, without zero-point energy, spin–orbit coupling, a Hubbard U or long-range dispersion forces. VASP gives the energies, forces and stresses, and our own optimiser moves the atoms and the cell, with the stress corrected for the finite cutoff."}, "structure": {"cell": {"a": 7.458}, "sites": [["K", "8c", 0.25, 0.25, 0.25], ["S", "4a", 0, 0, 0]], "relaxed_in": "PBE", "starting_structure": "a measured one from the Crystallography Open Database", "before_relaxation": {"space_group": "Fm-3m", "cell": {"a": 7.391}, "sites": [["K", "8c", 0.25, 0.25, 0.25], ["S", "4a", 0, 0, 0]]}}, "values": {"volume_Å3_per_atom": 34.57, "density_g_per_cm3": 1.77, "formation_energy_eV_per_atom": -1.076, "band_gap_eV": 2.33, "least_direct_gap_eV": 2.51, "magnetic_order": "none"}, "measured": ["Measured at an unlisted temperature: a = 7.391 Å (Zintl et al., Zeitschrift für Elektrochemie und angewandte physikalische Chemie 40, 588, 1934; COD 1011375). Cells that old were often given in kX units, and so may be 0.2% too short. The relaxed volume is 2.7% larger."], "notes_on_the_results": {"notes": ["Relaxed K₂S: space group Fm-3m, 3 atoms in the primitive cell, 34.57 Å³ per atom, 1.77 g/cm³", "Neighbours: K has 4 S at 3.23 Å [KS₄ tetrahedron]. S has 8 K at 3.23 Å [SK₈ cube]. The shortest K–K distance is 3.73 Å.", "Formation energy: −1.076 eV per atom, from bcc K (space group Im-3m) and orthorhombic S₈ (space group Fddd).", "Magnetism: no moments survive from a start with parallel spins.", "Band gap (PBE): 2.33 eV, indirect, from X to Γ. The least direct gap is 2.51 eV, at Γ."]}, "run_times": {"this_calculation": ["VASP, PBE single point, 2 runs (3 atoms): 9 s (6×6×6 k-mesh) and 10 s (4×4×4 k-mesh, spin-polarised, light settings) on 16 vCPUs (AMD EPYC).", "The learned potential PET-OMat, finite-difference Hessian to precondition DFT's relaxation (3 atoms): 14 s on 4 vCPUs (Intel Xeon).", "VASP, PBE relaxation (3 atoms, 4×4×4 k-mesh, 3 steps): 19 s on 16 vCPUs (AMD EPYC).", "VASP, PBE single point with band energies (3 atoms, 5×5×5 k-mesh, bands at 34 k-points): 19 s on 16 vCPUs (AMD EPYC).", "Together these used 16 vCPU-minutes."]}}